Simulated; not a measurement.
{"formula": "C12H13N2O8V", "space_group": "P-1", "property": "spin–orbit splittings at the band edges", "method": {"name": "r²SCAN with spin–orbit coupling", "program": "dft", "known_error": "In our tests on 11 semiconductors with no atom heavier than tellurium, r²SCAN's split-off energies were typically 5% under the measured ones (in Carrier and Wei, arXiv:cond-mat/0403409), while its gaps are usually too narrow, and its spin splittings have had only one test against measurement (Sakano et al., arXiv:1205.3005)."}, "notes": ["The bands, and so the gap, were made self-consistent with spin–orbit coupling, with no atom moved.", "The crystal has an inversion, which with time reversal keeps every level twofold, so no band's spins are split.", "Coordinates of k are in the reciprocal axes of the conventional cell.", "The remaining notes are on the crystal's structure and ground state.", "In a crystal of molecules, the gap in r²SCAN+rVV10 was typically 35 to 45% narrower than by G₀W₀ in our tests."], "structure": {"cell": {"a": 6.547, "b": 8.048, "c": 13.607, "alpha": 103.74, "beta": 97.57, "gamma": 96.06}, "sites": [["N", "2i", 0.2079, 0.3808, 0.3766], ["N", "2i", 0.2758, 0.4704, 0.9108], ["H", "2i", 0.0917, 0.0677, 0.8799], ["H", "2i", 0.1493, 0.9504, 0.295], ["H", "2i", 0.2046, -0.015, 0.4843], ["H", "2i", 0.2048, 0.4477, 0.0509], ["H", "2i", 0.2555, 0.2805, 0.6023], ["H", "2i", 0.2527, 0.3337, 0.8858], ["H", "2i", 0.2461, 0.0756, 0.8024], ["H", "2i", 0.2339, 0.7689, 0.1208], ["H", "2i", 0.3181, 0.9585, 0.0061], ["H", "2i", 0.353, 0.5, 0.7731], ["H", "2i", 0.3353, 0.8849, 0.6602], ["H", "2i", 0.39, 0.8244, 0.8314], ["H", "2i", 0.4299, 0.0842, 0.6864], ["V", "2i", 0.2109, 0.5983, 0.3168], ["C", "2i", 0.1568, 0.2375, 0.2034], ["C", "2i", 0.1763, 0.0774, 0.3478], ["C", "2i", 0.1792, 0.2251, 0.3121], ["C", "2i", 0.2049, 0.0975, 0.4534], ["C", "2i", 0.2347, 0.262, 0.5201], ["C", "2i", 0.2361, 0.4026, 0.4777], ["C", "2i", 0.2433, 0.5383, 0.0064], ["C", "2i", 0.2598, 0.7151, 0.0434], ["C", "2i", 0.2723, 0.5913, 0.5313], ["C", "2i", 0.3108, 0.8198, 0.9799], ["C", "2i", 0.3295, 0.5679, 0.8484], ["C", "2i", 0.3491, 0.7455, 0.8821], ["O", "2i", 0.0034, 0.6805, 0.2903], ["O", "2i", 0.1298, 0.1108, 0.13], ["O", "2i", 0.1708, 0.3969, 0.1969], ["O", "2i", 0.2233, 0.1284, 0.8729], ["O", "2i", 0.2604, 0.6886, 0.4679], ["O", "2i", 0.3119, 0.6449, 0.6251], ["O", "2i", 0.3075, 1.0028, 0.6854], ["O", "2i", 0.4114, 0.71, 0.2918]], "relaxed_in": "r²SCAN+rVV10", "starting_structure": "a measured one from the Crystallography Open Database"}, "values": {"r²SCAN_gap_without_the_coupling_eV": 3.32, "r²SCAN_gap_with_the_coupling_eV": 3.32, "valence_top_at": "zone-boundary point k = (0.5, 0, 0)", "conduction_bottom_at": "Γ", "valence_spin_splitting_meV": 0, "valence_spin_splitting_coefficient_α_eV_Å": 0, "conduction_spin_splitting_meV": 0, "conduction_spin_splitting_coefficient_α_eV_Å": 0}, "ground_state": {"method": "r²SCAN+rVV10", "program": "dft", "energy_above_hull_meV_per_atom": 180, "magnetic_order": "none"}, "notes_on_the_results": {"notes": ["Without the coupling, neither edge is a threefold level that lies clear of the other bands, so no split-off energy is given.", "The remaining notes are on the crystal's structure and ground state.", "Its volume ends 5% smaller than in the measured structure from which it began. The calculation leaves out thermal and zero-point expansion."]}, "run_times": {"this_property": ["r²SCAN single point, 2 runs (72 atoms): 13 s (18 k-points) and 42 s (72 k-points) on 16 vCPUs (Intel Xeon).", "r²SCAN single point with band energies, 2 runs (72 atoms, 18 k-points): 47 s (bands at 109 k-points) and 50 s (bands at 51 k-points) on 16 vCPUs (Intel Xeon).", "r²SCAN+SOC single point with band energies (72 atoms, 18 k-points, with a search for the band edges over many further k-points): 72 s on 16 vCPUs (Intel Xeon).", "Together these used 60 vCPU-minutes."]}}